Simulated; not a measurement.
{"film": "amorphous In–Ga–Zn oxide (In:Ga:Zn = 5:1:3)", "defect": "an oxygen vacancy", "series": "Oxygen vacancies in amorphous In–Ga–Zn oxide (In:Ga:Zn = 5:1:3), from site to site", "method": "Plane-wave PAW DFT in our DFT code, at the one k-point (¼, ¼, ¼) and at the film's own fixed lattice. r²SCAN found the structures, with the middle of a smooth cutoff at 330 eV in the searches and then at 540 eV. HSE06, DD-PBE0 and HISS are single points at those structures, at 510 eV. DD-PBE0 has 1/ε∞ = 0.255 of exact exchange, by the film's calculated ε∞, and HISS is a double range-separated hybrid. An even number of electrons was relaxed without spin, and then tested for a lower magnetic state in r²SCAN, but in the hybrids only at saddles with a narrow gap. \"HSE06, relaxed\" is no single point, but has each structure converged again in HSE06. At each charge DFT relaxed starting structures about the site, and for a full shell that stayed there a learned potential proposed more. The lowest form at the site was taken, which needn't be the lowest in the cell. Where hops were searched, it then settled, step by step, into any lower minimum that it reaches with its electrons kept, either over less than 0.2 eV or, if that minimum is no hop away, by a way no higher than its lowest hop. Values are for the settled form unless they say otherwise. A vacancy lies at that O site of the perfect film which is left over when all O are matched to those by the least movement, so it can move while trapped electrons stay on some of the same metals. An ionised one often settles at another site, and its main level then includes that move. Annealing, which wasn't done, would let an ionised one find lower sites and the glass close up further about it, and so raise its levels. A formation energy has the Fermi level at the conduction edge, counts O from ½O₂ and H from ½H₂ at rest, and has Kumagai and Oba's correction for a charge's images. A level (q/q′) is the Fermi level at which those charges tie. Levels are counted from the same method's conduction edge in the perfect cell, with its atoms at rest, so a negative one is in the gap and a positive one in the band. That edge is at Γ, from a 2×2×2 mesh. Electrons that spread over more than a quarter of the atoms are the band's, and give no value. Atoms' shares and charges, lengths and harmonic wavenumbers are r²SCAN's. A free energy adds the ideal gas and three modes for each atom that comes or goes, and no other change in the film's vibrations or edges. To see whether the glass itself had relaxed, each full shell's form was undone, with any missing O put back in the best of up to 25 holes. A form one hop away wasn't, and may include such a gain. It's the end of one of the lowest few hops, and others may end lower. In, Ga and Zn count as bonded to O within 2.65, 2.35 and 2.5 Å, and to H within 2.45, 2.2 and 2.25. A bond to O is broken or made if it passes that by 0.15 Å on both sides. Coordinates are in Å from the O, the vacant site, the H or the middle of two H.", "film's_making": "The film is modelled by 6 cubic, periodic and stoichiometric cells of 168 atoms, with no surface and no hydrogen of their own. A learned potential cooled each from a melt, at 10 K/ps from 1,900 to 700 K, at no pressure. 2 more of this film's cells were dropped for beginning to crystallise. r²SCAN relaxed the cells to zero pressure, though a cube keeps a shear stress of about 1 GPa, and aged them: it put a vacancy (neutral, and +2) or a proton at each O, or a hydride beside each metal atom, relaxed, undid that and relaxed again, and kept any form that was over 0.04 eV lower with no O–O or metal–metal bond. A wider search can still find lower ones. A sputtered or ALD film isn't made so, and its structure may differ.", "known_errors": "At 34 sites r²SCAN's search was repeated with twice the effort and another seed. Of their 60 forms, 49 kept their energy within 0.05 eV. Seven came out lower, by up to 0.4 eV (about 30% of r²SCAN's gap), and four higher, by up to 0.75. Forms in five compositions were relaxed again in cells eight times as large, in r²SCAN at the lower cutoff and with no new search. Some bare vacancies then gave their electrons to the band, and fell by 0.4 to 1.5 eV (30% of r²SCAN's gap or more), so the small cell can hold forms that a film wouldn't. They were all three neutral ones whose filled level lay within 0.3 eV of the conduction edge, three of 13 from there to 0.7, and seven of nine at +1 within 0.6, but none of 13 deeper forms. With electrons kept at the defect, 39 levels moved by 0.05 eV (root mean square; 4% of that gap), and 81 formation energies by 0.06, but 20 others, in which more than five atoms move over 0.5 Å, by 0.18 (15%). At the same structures, 16 r²SCAN levels differed in VASP by 0.04 eV, and 40 formation energies by 0.07 (root mean squares; 3 and 5% of the gap). From each method's conduction edge, 29 levels lay on average 0.57 eV higher in r²SCAN than in the RPA with G₀W₀'s edge, and 0.40 higher in HSE06 (19 and 14% of G₀W₀'s gap). DD-PBE0's and HISS's differed from the RPA's by 2 and 5% of it (root mean squares), though their gaps are 17% wider. Where the ionised vacancy barely stays at its site, how far it settles depends on the search. ", "lab_check": "We found no measured thermodynamic level or formation energy of this defect in an amorphous film, so those and their trends with composition are unchecked. In crystalline ZnO, each method makes the vacancy deep, with no stable +1 charge, as is observed. Its filled level's depth there was 32% (1.0 eV) less than its absorption peak's energy in HSE06, which misses our bar of 0.8 eV, and 9 to 11% less in DD-PBE0 and HISS. With no bar set, 53 neutral vacancies' filled levels in amorphous InGaZnO₄ were compared with the mean optical depths of states in two sorts of transistor, which were put down to vacancies only by comparison with DFT. On average HSE06's were 17 and 31% too shallow, DD-PBE0's 36 and 13% too deep, and HISS's within 15%. HSE06's gap of amorphous InGaZnO₄ is 21% under measured ones, and DD-PBE0's and HISS's are 8 to 9% over.", "cell": {"atoms": "In40 Ga8 Zn24 O96", "side_Å": 12.97, "film's_density_g/cm³": 6.31}, "site": "cell 5, site 82 (In4), an O that was chosen at random, apart from its cell's others", "that_O_in_the_perfect_film": {"its_metals_(and_how_many_O_each_has)": "In at 2.11 Å (6 O), In at 2.16 Å (6 O), In at 2.17 Å (6 O), In at 2.21 Å (5 O)", "Bader_charge_e": -1.28, "electron's_potential_energy_over_the_mean_at_O_eV": -0.35, "atoms_within_3.5_Å_xyz": "O 0.00 0.00 0.00; In 1.45 1.38 -0.69; In 0.03 -1.96 -0.91; In 0.20 -0.68 2.05; In -1.59 1.45 0.50; O -0.46 1.49 2.32; O -0.55 2.56 -0.98; O 0.17 -2.57 1.10; O 2.38 -0.37 2.01; O 1.19 0.75 -2.81; O -2.96 0.52 -0.94; O -1.98 -1.24 2.15; O -2.04 -2.40 -0.46; O 2.15 -1.97 -1.61; O 1.89 2.75 0.94; O 3.42 0.60 -0.45"}, "cell's_gap_eV": {"r²SCAN": 0.99, "HSE06": 2.06, "DD-PBE0": 2.79, "HISS": 2.96, "HSE06, relaxed": 2.12}, "calculated_static_permittivity_in_the_correction": 14.3, "charges": [{"charge": "+2", "starting_structures": "29, of which 4 went to another place or bonding", "has_settled_at_another_O_site": {"its_metals_(and_how_many_O_each_has)": "Zn at 2.01 Å (4 O), Zn at 2.02 Å (4 O), In at 2.22 Å (5 O), In at 2.23 Å (6 O)", "Bader_charge_e": -1.29, "electron's_potential_energy_over_the_mean_at_O_eV": 0.14}, "from_the_chosen_site_Å": 3.14, "film's_change": {"furthest_move": "O by 3.02 Å", "move_over_0.5_Å": "2 O, 2 In and 2 Zn", "bonds_broken": "5 In–O and 4 Zn–O", "bonds_made": "4 In–O and 3 Zn–O"}, "atoms_within_3.5_Å_xyz": "Zn 1.80 -1.58 -0.08; O 0.76 2.03 1.09; In 0.02 2.46 -0.79; Zn -1.58 -1.46 -1.52; In 0.24 0.61 2.66; O -2.69 -0.06 -0.86; O 2.85 -0.06 -0.43; O -1.16 -0.83 2.65; O 0.88 1.67 -2.44; O 1.01 -2.79 1.14; O -1.32 -2.95 -0.25; O -0.58 -0.91 -3.08; O 2.19 -0.19 2.43; In -2.93 1.40 0.55; O -1.76 2.00 2.14; In -1.12 -2.75 1.83", "formation_energy_eV": {"r²SCAN": 2.44, "HSE06": 2.59, "DD-PBE0": 3.26, "HISS": 3.68, "HSE06, relaxed": 2.69}, "of_which_the_images'_correction_in_r²SCAN_eV": 0.23, "a_lower_form_one_hop_away": {"hop": "the vacancy moves", "barrier_in_r²SCAN_eV": 0.34, "formation_energy_eV": {"r²SCAN": 2.21, "HSE06": 2.57, "DD-PBE0": 3.24, "HISS": 3.89}, "notes": ["This site's list of hops leaves it out, as its search keeps only one for each place and each highest saddle.", "As an exception, this one was undone too, in r²SCAN at the lower cutoff, which showed no gain of the film's own of over 0.05 eV.", "At the end, relaxing in HSE06 led to another structure, with a move of 0.5 Å, so that has no value."]}, "formation_energy_at_the_chosen_site,_before_it_settles_eV": {"r²SCAN": 3.61, "HSE06": 3.83, "DD-PBE0": 4.5, "HISS": 5.05}}, {"charge": "+1", "starting_structures": "4, of which 1 gave electrons to the conduction band", "trapped_electrons": {"of_the_highest_filled_level": "In with 5 O has 15% (and gains 0.27 e), In with 5 O has 13% (and gains 0.26 e), In with 5 O has 8% (and gains 0.18 e)", "closest_of_those_metals": "In–In at 3.26 Å, against 3.23 in the perfect film"}, "film's_change": {"furthest_move": "In by 1.72 Å", "move_over_0.5_Å": "1 In and 1 O", "bonds_broken": "3 In–O and 1 Zn–O", "bonds_made": "2 In–O and 1 Zn–O"}, "trapped_electrons'_Kohn–Sham_level_eV": {"r²SCAN": -0.47, "HSE06": -0.95, "DD-PBE0": -1.63, "HISS": -1.46, "HSE06, relaxed": -0.87}, "formation_energy_eV": {"r²SCAN": 3.73, "HSE06": 3.84, "DD-PBE0": 4.2, "HISS": 4.78, "HSE06, relaxed": 3.88}, "of_which_the_images'_correction_in_r²SCAN_eV": 0.1}, {"charge": "0", "starting_structures": "32", "trapped_electrons": {"of_the_highest_filled_level": "In with 5 O has 12% (and gains 0.41 e), In with 4 O has 12% (and gains 0.43 e), In with 5 O has 10% (and gains 0.37 e)", "closest_of_those_metals": "In–In at 2.96 Å, against 3.23 in the perfect film"}, "film's_change": {"furthest_move": "In by 1.77 Å", "move_over_0.5_Å": "1 In, 1 O and 1 Zn", "bonds_broken": "4 In–O and 2 Zn–O", "bonds_made": "2 In–O and 1 Zn–O"}, "atoms_within_3.5_Å_xyz": "In -0.01 -0.50 1.78; In 1.29 1.27 -0.46; In 0.09 -1.64 -0.94; O -0.56 2.63 -0.71; O 0.05 -2.59 1.03; O -0.51 1.79 2.29; O 1.06 0.66 -2.71; O 2.29 -0.42 1.95; O -2.01 -2.22 -0.69; O -2.08 -1.32 2.02; O -3.08 0.66 -1.20; O 2.17 -2.02 -1.63; O 3.33 0.59 -0.37", "trapped_electrons'_Kohn–Sham_level_eV": {"r²SCAN": -0.59, "HSE06": -1.16, "DD-PBE0": -1.84, "HISS": -1.68, "HSE06, relaxed": -1.27}, "formation_energy_eV": {"r²SCAN": 3.55, "HSE06": 3.4, "DD-PBE0": 3.43, "HISS": 3.97, "HSE06, relaxed": 3.43}, "a_lower_form_one_hop_away": {"hop": "the vacancy moves", "barrier_in_r²SCAN_eV": 2.0, "formation_energy_eV": {"r²SCAN": 2.96, "HSE06": 2.64, "DD-PBE0": 2.66, "HISS": 2.98}}}], "level_(+2/0)_from_the_conduction_edge_eV": {"r²SCAN": 0.55, "HSE06": 0.4, "DD-PBE0": 0.09, "HISS": 0.14, "HSE06, relaxed": 0.37}, "that_level_with_the_lower_forms_one_hop_away_eV": {"r²SCAN": 0.37, "HSE06": 0.03, "DD-PBE0": -0.29, "HISS": -0.45}, "stable_charge_at_the_conduction_edge,_before_any_hop": {"r²SCAN": "+2", "HSE06": "+2", "DD-PBE0": "+2", "HISS": "+2", "HSE06, relaxed": "+2"}, "those_methods_agree_on_it": true, "levels_with_every_charge_at_the_chosen_site_eV": {"(+2/0)": {"r²SCAN": -0.03, "HSE06": -0.21, "DD-PBE0": -0.53, "HISS": -0.54}, "(+2/+1)": {"r²SCAN": 0.12, "HSE06": 0.01, "DD-PBE0": -0.3, "HISS": -0.27}, "(+1/0)": {"r²SCAN": -0.18, "HSE06": -0.44, "DD-PBE0": -0.77, "HISS": -0.81, "HSE06, relaxed": -0.45}}, "correlation_energy_U_there,_the_second_electron's_level_less_the_first's_eV": {"r²SCAN": -0.3, "HSE06": -0.46, "DD-PBE0": -0.47, "HISS": -0.54}, "notes": ["At charge +2, the film doesn't go back once the defect is undone, but in r²SCAN stays 0.09 eV over where it began.", "At charge +1, in r²SCAN, the highest filled level lies over the conduction edge or within 0.6 eV of it, so in a larger cell the band may take its electrons.", "In DD-PBE0 and HISS, the other charge is the stable one after that hop."], "note_on_the_runs": "A run of rough relaxations has up to four, with the time of all and the steps of the longest.", "run_times": ["rough r²SCAN relaxations of a search, in our DFT code, 42 runs (167 to 168 atoms): 60 to 692 s each on 8 vCPUs (AMD EPYC, Intel Xeon).", "relaxations with a learned potential, and not DFT, 2 runs (167 atoms): 6 to 7 s each on one shared H100.", "r²SCAN relaxation and single point, in our DFT code, 7 runs (167 to 168 atoms): 242 to 349 s each on 8 vCPUs (AMD EPYC).", "single points in HSE06, DD-PBE0, HISS, with the search for lower states, in our DFT code, 5 runs (167 to 168 atoms): 37 to 138 s each on one H200.", "HSE06 relaxation and single point, in our DFT code, 5 runs (167 to 168 atoms): 20 to 55 s each on one H200.", "rough r²SCAN relaxations of a search, in our DFT code, 9 runs (167 to 168 atoms): 112 to 1,369 s each on 4 vCPUs (AMD EPYC, Intel Xeon).", "the molecule O₂ in each method, in our DFT code (2 atoms): 43 s on one H200.", "r²SCAN force constants by finite differences, in our DFT code (168 atoms): 250 s on 8 vCPUs (AMD EPYC).", "r²SCAN saddle search and single point, in our DFT code (167 atoms): 315 s on 8 vCPUs (Intel Xeon).", "single points in HSE06, DD-PBE0, HISS, with the search for lower states, in our DFT code (167 atoms): 45 s on one H100.", "HSE06 relaxation and single point, in our DFT code (167 atoms): 29 s on one H100.", "single points in r²SCAN, HSE06, DD-PBE0, HISS, with the search for lower states, in our DFT code (168 atoms): 136 s on one H200.", "single points in HSE06, with the search for lower states, in our DFT code (168 atoms): 36 s on one H200."]}